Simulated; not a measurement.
{"formula": "HgV2O6", "space_group": "Pbca", "property": "electric field gradients and quadrupole couplings", "method": {"name": "r²SCAN", "program": "dft", "known_error": "These runs use's own PAW data, which differ from the ground state's."}, "notes": ["The gradients are for atoms at rest. Vzz is the tensor's principal value of largest size. A coupling is the size of eQVzz/h, for the isotope's tabulated quadrupole moment Q (Stone, IAEA, INDC(NDS)-0833, 2021). A site's number counts its element's sites in the structure's order.", "Spin–orbit coupling is left out, which can move the gradients at and beside Hg. In our tests it moved some heavy elements' by next to nothing, and Bi's in Bi₂Se₃ by over half.", "We haven't compared a gradient at Hg with measurement, so the known error doesn't cover it.", "The remaining notes are on the crystal's structure and ground state.", "In our tests on thirteen oxides of pentavalent V, the gap in r²SCAN was from 13% narrower than the measured one to 30% wider, and more often wider."], "caution": "Some of these results are doubtful; see the notes after them.", "values": {"sites": {"Hg": {"Vzz_1e21_V_per_m2": -49.6, "asymmetry": 0.35, "Vzz_axis": "towards a neighbouring O", "isotope": "201Hg", "quadrupole_coupling_size_MHz": 464, "highest_NQR_line_MHz": 237}, "V": {"Vzz_1e21_V_per_m2": 3.73, "asymmetry": 0.11, "isotope": "51V", "quadrupole_coupling_size_MHz": 4.69, "highest_NQR_line_MHz": 1.0}, "O1": {"Vzz_1e21_V_per_m2": 0.7, "asymmetry": 0.69, "isotope": "17O", "quadrupole_coupling_size_MHz": 0.434, "highest_NQR_line_MHz": 0.121}, "O2": {"Vzz_1e21_V_per_m2": -7.25, "asymmetry": 0.97, "isotope": "17O", "quadrupole_coupling_size_MHz": 4.49, "highest_NQR_line_MHz": 1.19}, "O3": {"Vzz_1e21_V_per_m2": -3.98, "asymmetry": 0.94, "isotope": "17O", "quadrupole_coupling_size_MHz": 2.46, "highest_NQR_line_MHz": 0.657}}}, "structure": {"cell": {"a": 4.897, "b": 14.412, "c": 5.986}, "sites": [["Hg", "4a", 0, 0, 0], ["V", "8c", 0.0373, 0.1705, 0.4398], ["O", "8c", 0.0612, 0.5967, 0.8768], ["O", "8c", 0.1625, 0.6089, 0.3226], ["O", "8c", 0.2279, 0.2477, 0.0975]], "relaxed_in": "r²SCAN", "starting_structure": "a measured one from the Crystallography Open Database"}, "ground_state": {"method": "r²SCAN", "program": "dft", "energy_above_hull_meV_per_atom": 0, "magnetic_order": "none"}, "notes_on_the_results": {"notes": ["Where the asymmetry is near 1, Vzz's sign and axis say little."]}, "run_times": {"this_property": ["r²SCAN single point with electric field gradients (36 atoms, 100 k-points): 39 s on 4 vCPUs (Intel Xeon)."]}}